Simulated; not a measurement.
{"formula": "SrF2", "space_group": "Fm-3m", "property": "effective masses", "method": {"name": "r²SCAN without spin–orbit coupling or phonons, as the bare bands' conductivity masses, averaged over each edge's carriers at 300 K", "program": "The DFT code and BoltzTraP2 26.3.1", "known_error": "In our tests against HSE06 with spin–orbit coupling, r²SCAN's mean masses were 8% off for the electrons of 12 semiconductors and 13% off for the holes of nine, which were mostly too light."}, "notes": ["The distance to the next band is the least at one k-point, among the states within 0.1 eV of the edge.", "The remaining notes are on the crystal's structure and ground state.", "The gap of a halide in r²SCAN is typically 25 to 35% too narrow, by our tests."], "values": {"electron_mass_mₑ": 0.53, "electron_density_of_states_mass_mₑ": 0.53, "effective_density_of_conduction_states_at_300_K_per_cm3": 9.7e+18, "conduction_bottom_at": "Γ", "distance_to_the_next_conduction_band_eV": 3.21, "hole_mass_mₑ": 3.0, "hole_density_of_states_mass_mₑ": 12, "effective_density_of_valence_states_at_300_K_per_cm3": 1e+21, "valence_top_at": "X", "distance_to_the_next_valence_band_eV": 0.0}, "structure": {"cell": {"a": 5.791}, "sites": [["Sr", "4a", 0, 0, 0], ["F", "8c", 0.25, 0.25, 0.25]], "relaxed_in": "r²SCAN", "starting_structure": "a calculated one from the Materials Project"}, "ground_state": {"method": "r²SCAN", "program": "dft", "energy_above_hull_meV_per_atom": 0, "magnetic_order": "none"}, "notes_on_the_results": {"notes": ["The remaining notes are on the crystal's structure and ground state.", "The crystal's relaxation began in space group Pnma with 12 atoms in the primitive cell, and ended within 0.03 Å of the higher symmetry of space group Fm-3m."]}, "run_times": {"this_property": ["r²SCAN single point with band energies, 5 runs (3 atoms, 6×6×6 k-mesh): from 3 s to 6 s (both of those: bands at 320 k-points) on 4 vCPUs (AMD EPYC), summing to 26 s.", "BoltzTraP2, band interpolation and Boltzmann transport (3 atoms, 4 bands, 501 irreducible k-points): 10 s on 4 vCPUs (Intel Xeon).", "Together these used 2.4 vCPU-minutes."]}}